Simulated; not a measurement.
{"material": "amorphous Al₀.₆Ti₀.₄O₁.₇ on 4H-SiC", "family": "amorphous insulators on GaN and silicon carbide", "design": {"channel": "4H-SiC", "host": "Al", "guest": "Ti", "share": 0.4, "nitrogen": 0}, "what": "one periodic stack of amorphous Al₀.₆Ti₀.₄O₁.₇ and 4H-SiC(0001), with two interfaces", "formula": "Al24Ti16C120H24O80Si120", "method": "Quenched from the melt with the learned potential PET-MAD, and partly relaxed in r²SCAN with the channel's inner planes held. The barriers use this stack's line-up, HSE06 edges for the channel, and dielectric-dependent PBE0 edges for the vibrating glass. The channel is two mirrored halves, whose backs are capped with hydrogen and face each other across a gap.", "check_against_measurements": {"summary": "Barriers for holes were compared with 18 photoemission values from three groups, mostly of simple oxides on GaN. A change of insulator within one group's values was 0.63 eV off, against 1.03 eV for predicting no change, but among the metal oxides alone it was hardly better than predicting no change. Barriers for electrons failed the same check (1.6 eV off, no better than no change), and oxynitrides, the interface's own dipole and the other properties are unchecked.", "properties": {"barrier for holes": {"bar": "missed, with an error in a change of 0.63 eV, where 0.5 was allowed and predicting no change gives 1.03", "least_change_taken_as_resolved": "0.65 eV"}}, "failed": {"barrier for electrons": "an error in a change of 1.63 eV, against a bar of 0.50 and 1.60 for predicting no change"}}, "known_limit": "Against 12 measured cases on GaN and SiC, ten of this method's conduction edges were within about 0.8 eV, as often high as low. MgO's was about 3 eV too low, and that of an oxide of Al and Ti 1.5 eV too high. So a change in the barrier for electrons between insulators was no better than predicting none.", "caveats": ["By our own rule, a cell is partly crystallised if its cations' strongest Bragg peak is over half a perfect crystal's. Glassy ones have 0.15 to 0.4 of it, and some lie between.", "The hybrid's gaps of these glasses can miss those of real films by about 2 eV either way. Silica's is 9.9 eV against a measured 8.9 (Afanas'ev and Stesmans, 2000), and MgO's barriers on GaN are 2.3 eV for holes and 0.1 for electrons, against a measured 1.2 and 2.8 (Supardan and colleagues, 2019)."], "why_null": "On GaN, this method put the conduction edge about 3 eV too low for MgO, and 1.5 eV too high for an oxide of Al and Ti, so it gives no barrier for electrons for insulators like those.", "against_photoemission": "This very pair wasn't compared. In the check's Al₂O₃ on 4H-SiC, the insulator's conduction edge over the channel's valence edge is 0.82 eV below one group's measured value, and the barrier for holes is 0.71 eV above one group's measured value. This design may miss by another amount.", "quench_ps": 13.8, "partly_crystallised": false, "strongest_bragg_peak_of_the_cations": 0.243, "barriers_ev": {"electrons": null, "holes": 2.442}, "r2scan_gap_at_one_k_point_ev": 1.949, "largest_force_left_ev_angstrom": 0.051, "structure_from_learned_potential": {"lattice_angstrom": [[9.228, 5.328, 0.0], [-9.228, 5.328, 0.0], [0.0, 0.0, 44.758]], "sites_fractional": [["Si", 0.0015, 0.4981, 0.6122], ["Si", 0.1726, 0.8367, 0.6126], ["Si", 0.0039, 0.0032, 0.612], ["Si", 0.162, 0.3327, 0.6115], ["Si", 0.332, 0.6673, 0.6112], ["Si", 0.3341, 0.1751, 0.6132], ["Si", 0.5033, 0.5071, 0.6115], ["Si", 0.6674, 0.8377, 0.6106], ["Si", 0.5007, 0.0019, 0.6114], ["Si", 0.6657, 0.3365, 0.6158], ["Si", 0.8359, 0.672, 0.6125], ["Si", 0.8333, 0.1672, 0.6115], ["C", 0.1663, 0.6679, 0.5978], ["C", 0.336, 0.0071, 0.5988], ["C", 0.1683, 0.1696, 0.5976], ["C", 0.3324, 0.5003, 0.5986], ["C", 0.4995, 0.8349, 0.5972], ["C", 0.5026, 0.338, 0.5991], ["C", 0.6693, 0.6717, 0.5975], ["C", 0.8355, 0.002, 0.5978], ["C", 0.6669, 0.1708, 0.5992], ["C", 0.8325, 0.5015, 0.6001], ["C", 0.004, 0.8357, 0.5988], ["C", 0.9977, 0.3317, 0.5967], ["Si", 0.1663, 0.6668, 0.556], ["Si", 0.3337, 0.0015, 0.5564], ["Si", 0.167, 0.1671, 0.5559], ["Si", 0.3329, 0.4998, 0.5561], ["Si", 0.4997, 0.8335, 0.5555], ["Si", 0.5007, 0.3338, 0.5566], ["Si", 0.6672, 0.6675, 0.5557], ["Si", 0.8341, 0.0006, 0.5558], ["Si", 0.6667, 0.1682, 0.5565], ["Si", 0.8325, 0.4997, 0.557], ["Si", 0.0008, 0.8335, 0.5564], ["Si", 0.9995, 0.3327, 0.5555], ["C", 0.1667, 0.5, 0.5421], ["C", 0.3333, 0.8333, 0.5421], ["C", 0.1667, 1.0, 0.5421], ["C", 0.3333, 0.3333, 0.5421], ["C", 0.5, 0.6667, 0.5421], ["C", 0.5, 0.1667, 0.5421], ["C", 0.6667, 0.5, 0.5421], ["C", 0.8333, 0.8333, 0.5421], ["C", 0.6667, 1.0, 0.5421], ["C", 0.8333, 0.3333, 0.5421], ["C", 0.0, 0.6667, 0.5421], ["C", 0.0, 0.1667, 0.5421], ["Si", 0.1667, 0.5, 0.4998], ["Si", 0.3333, 0.8333, 0.4998], ["Si", 0.1667, 1.0, 0.4998], ["Si", 0.3333, 0.3333, 0.4998], ["Si", 0.5, 0.6667, 0.4998], ["Si", 0.5, 0.1667, 0.4998], ["Si", 0.6667, 0.5, 0.4998], ["Si", 0.8333, 0.8333, 0.4998], ["Si", 0.6667, 1.0, 0.4998], ["Si", 0.8333, 0.3333, 0.4998], ["Si", 0.0, 0.6667, 0.4998], ["Si", 0.0, 0.1667, 0.4998], ["C", 0.1667, 0.6667, 0.4857], ["C", 0.3333, 0.0, 0.4857], ["C", 0.1667, 0.1667, 0.4857], ["C", 0.3333, 0.5, 0.4857], ["C", 0.5, 0.8333, 0.4857], ["C", 0.5, 0.3333, 0.4857], ["C", 0.6667, 0.6667, 0.4857], ["C", 0.8333, 0.0, 0.4857], ["C", 0.6667, 0.1667, 0.4857], ["C", 0.8333, 0.5, 0.4857], ["C", 0.0, 0.8333, 0.4857], ["C", 0.0, 0.3333, 0.4857], ["Si", 0.1667, 0.6667, 0.4435], ["Si", 0.3333, 0.0, 0.4435], ["Si", 0.1667, 0.1667, 0.4435], ["Si", 0.3333, 0.5, 0.4435], ["Si", 0.5, 0.8333, 0.4435], ["Si", 0.5, 0.3333, 0.4435], ["Si", 0.6667, 0.6667, 0.4435], ["Si", 0.8333, 0.0, 0.4435], ["Si", 0.6667, 0.1667, 0.4435], ["Si", 0.8333, 0.5, 0.4435], ["Si", 0.0, 0.8333, 0.4435], ["Si", 0.0, 0.3333, 0.4435], ["C", 1.0, 0.5, 0.4296], ["C", 0.1667, 0.8333, 0.4296], ["C", 0.0, 0.0, 0.4296], ["C", 0.1667, 0.3333, 0.4296], ["C", 0.3333, 0.6667, 0.4296], ["C", 0.3333, 0.1667, 0.4296], ["C", 0.5, 0.5, 0.4296], ["C", 0.6667, 0.8333, 0.4296], ["C", 0.5, 1.0, 0.4296], ["C", 0.6667, 0.3333, 0.4296], ["C", 0.8333, 0.6667, 0.4296], ["C", 0.8333, 0.1667, 0.4296], ["Si", 1.0, 0.5, 0.3873], ["Si", 0.1667, 0.8333, 0.3873], ["Si", 0.0, 0.0, 0.3873], ["Si", 0.1667, 0.3333, 0.3873], ["Si", 0.3333, 0.6667, 0.3873], ["Si", 0.3333, 0.1667, 0.3873], ["Si", 0.5, 0.5, 0.3873], ["Si", 0.6667, 0.8333, 0.3873], ["Si", 0.5, 1.0, 0.3873], ["Si", 0.6667, 0.3333, 0.3873], ["Si", 0.8333, 0.6667, 0.3873], ["Si", 0.8333, 0.1667, 0.3873], ["C", 0.1667, 0.6667, 0.3732], ["C", 0.3333, 0.0, 0.3732], ["C", 0.1667, 0.1667, 0.3732], ["C", 0.3333, 0.5, 0.3732], ["C", 0.5, 0.8333, 0.3732], ["C", 0.5, 0.3333, 0.3732], ["C", 0.6667, 0.6667, 0.3732], ["C", 0.8333, 0.0, 0.3732], ["C", 0.6667, 0.1667, 0.3732], ["C", 0.8333, 0.5, 0.3732], ["C", 0.0, 0.8333, 0.3732], ["C", 0.0, 0.3333, 0.3732], ["H", 0.1667, 0.6667, 0.3493], ["H", 0.3333, 0.0, 0.3493], ["H", 0.1667, 0.1667, 0.3493], ["H", 0.3333, 0.5, 0.3493], ["H", 0.5, 0.8333, 0.3493], ["H", 0.5, 0.3333, 0.3493], ["H", 0.6667, 0.6667, 0.3493], ["H", 0.8333, 0.0, 0.3493], ["H", 0.6667, 0.1667, 0.3493], ["H", 0.8333, 0.5, 0.3493], ["H", 0.0, 0.8333, 0.3493], ["H", 0.0, 0.3333, 0.3493], ["Si", 0.0002, 0.4985, 0.9996], ["Si", 0.1635, 0.8311, 0.0], ["Si", 0.9935, 0.9961, 0.0017], ["Si", 0.1632, 0.3302, 0.0036], ["Si", 0.3327, 0.6655, 0.0006], ["Si", 0.3286, 0.1644, 0.0011], ["Si", 0.4994, 0.5038, 0.9987], ["Si", 0.6666, 0.8333, 0.0001], ["Si", 0.497, 0.0031, 0.9991], ["Si", 0.6694, 0.3329, 0.9974], ["Si", 0.8326, 0.6683, 0.9994], ["Si", 0.827, 0.1645, 0.9992], ["C", 0.1662, 0.666, 0.0139], ["C", 0.3305, 0.9995, 0.0145], ["C", 0.1627, 0.1633, 0.015], ["C", 0.3315, 0.4988, 0.0149], ["C", 0.499, 0.8345, 0.0127], ["C", 0.4995, 0.3339, 0.0115], ["C", 0.6654, 0.6668, 0.0143], ["C", 0.8298, 0.9996, 0.0142], ["C", 0.6634, 0.1663, 0.0139], ["C", 0.8334, 0.5005, 0.0127], ["C", 0.9988, 0.8328, 0.0145], ["C", 0.9957, 0.3304, 0.0146], ["Si", 0.1665, 0.6665, 0.0562], ["Si", 0.3332, 0.0, 0.0564], ["Si", 0.166, 0.1657, 0.0571], ["Si", 0.3335, 0.5003, 0.0567], ["Si", 0.5, 0.8338, 0.0558], ["Si", 0.5007, 0.3337, 0.0553], ["Si", 0.6665, 0.6666, 0.0561], ["Si", 0.8323, 0.9998, 0.0564], ["Si", 0.666, 0.1668, 0.0559], ["Si", 0.8332, 0.4999, 0.0555], ["Si", 0.9997, 0.833, 0.0564], ["Si", 0.9986, 0.3328, 0.0565], ["C", 0.1667, 0.5, 0.0702], ["C", 0.3333, 0.8333, 0.0702], ["C", 0.1667, 1.0, 0.0702], ["C", 0.3333, 0.3333, 0.0702], ["C", 0.5, 0.6667, 0.0702], ["C", 0.5, 0.1667, 0.0702], ["C", 0.6667, 0.5, 0.0702], ["C", 0.8333, 0.8333, 0.0702], ["C", 0.6667, 1.0, 0.0702], ["C", 0.8333, 0.3333, 0.0702], ["C", 0.0, 0.6667, 0.0702], ["C", 0.0, 0.1667, 0.0702], ["Si", 0.1667, 0.5, 0.1125], ["Si", 0.3333, 0.8333, 0.1125], ["Si", 0.1667, 1.0, 0.1125], ["Si", 0.3333, 0.3333, 0.1125], ["Si", 0.5, 0.6667, 0.1125], ["Si", 0.5, 0.1667, 0.1125], ["Si", 0.6667, 0.5, 0.1125], ["Si", 0.8333, 0.8333, 0.1125], ["Si", 0.6667, 1.0, 0.1125], ["Si", 0.8333, 0.3333, 0.1125], ["Si", 0.0, 0.6667, 0.1125], ["Si", 0.0, 0.1667, 0.1125], ["C", 0.1667, 0.6667, 0.1266], ["C", 0.3333, 0.0, 0.1266], ["C", 0.1667, 0.1667, 0.1266], ["C", 0.3333, 0.5, 0.1266], ["C", 0.5, 0.8333, 0.1266], ["C", 0.5, 0.3333, 0.1266], ["C", 0.6667, 0.6667, 0.1266], ["C", 0.8333, 0.0, 0.1266], ["C", 0.6667, 0.1667, 0.1266], ["C", 0.8333, 0.5, 0.1266], ["C", 0.0, 0.8333, 0.1266], ["C", 0.0, 0.3333, 0.1266], ["Si", 0.1667, 0.6667, 0.1688], ["Si", 0.3333, 0.0, 0.1688], ["Si", 0.1667, 0.1667, 0.1688], ["Si", 0.3333, 0.5, 0.1688], ["Si", 0.5, 0.8333, 0.1688], ["Si", 0.5, 0.3333, 0.1688], ["Si", 0.6667, 0.6667, 0.1688], ["Si", 0.8333, 0.0, 0.1688], ["Si", 0.6667, 0.1667, 0.1688], ["Si", 0.8333, 0.5, 0.1688], ["Si", 0.0, 0.8333, 0.1688], ["Si", 0.0, 0.3333, 0.1688], ["C", 1.0, 0.5, 0.1827], ["C", 0.1667, 0.8333, 0.1827], ["C", 0.0, 0.0, 0.1827], ["C", 0.1667, 0.3333, 0.1827], ["C", 0.3333, 0.6667, 0.1827], ["C", 0.3333, 0.1667, 0.1827], ["C", 0.5, 0.5, 0.1827], ["C", 0.6667, 0.8333, 0.1827], ["C", 0.5, 1.0, 0.1827], ["C", 0.6667, 0.3333, 0.1827], ["C", 0.8333, 0.6667, 0.1827], ["C", 0.8333, 0.1667, 0.1827], ["Si", 1.0, 0.5, 0.225], ["Si", 0.1667, 0.8333, 0.225], ["Si", 0.0, 0.0, 0.225], ["Si", 0.1667, 0.3333, 0.225], ["Si", 0.3333, 0.6667, 0.225], ["Si", 0.3333, 0.1667, 0.225], ["Si", 0.5, 0.5, 0.225], ["Si", 0.6667, 0.8333, 0.225], ["Si", 0.5, 1.0, 0.225], ["Si", 0.6667, 0.3333, 0.225], ["Si", 0.8333, 0.6667, 0.225], ["Si", 0.8333, 0.1667, 0.225], ["C", 0.1667, 0.6667, 0.2391], ["C", 0.3333, 0.0, 0.2391], ["C", 0.1667, 0.1667, 0.2391], ["C", 0.3333, 0.5, 0.2391], ["C", 0.5, 0.8333, 0.2391], ["C", 0.5, 0.3333, 0.2391], ["C", 0.6667, 0.6667, 0.2391], ["C", 0.8333, 0.0, 0.2391], ["C", 0.6667, 0.1667, 0.2391], ["C", 0.8333, 0.5, 0.2391], ["C", 0.0, 0.8333, 0.2391], ["C", 0.0, 0.3333, 0.2391], ["H", 0.1667, 0.6667, 0.263], ["H", 0.3333, 0.0, 0.263], ["H", 0.1667, 0.1667, 0.263], ["H", 0.3333, 0.5, 0.263], ["H", 0.5, 0.8333, 0.263], ["H", 0.5, 0.3333, 0.263], ["H", 0.6667, 0.6667, 0.263], ["H", 0.8333, 0.0, 0.263], ["H", 0.6667, 0.1667, 0.263], ["H", 0.8333, 0.5, 0.263], ["H", 0.0, 0.8333, 0.263], ["H", 0.0, 0.3333, 0.263], ["Al", 0.5192, 0.6761, 0.9421], ["Ti", 0.4036, 0.7401, 0.8181], ["O", 0.6793, 0.7098, 0.9171], ["O", 0.6454, 0.4823, 0.802], ["O", 0.5211, 0.5264, 0.6479], ["O", 0.8944, 0.2787, 0.9104], ["O", 0.4974, 0.5253, 0.963], ["O", 0.6819, 0.1226, 0.6968], ["O", 0.1634, 0.3223, 0.9658], ["O", 0.7806, 0.0608, 0.8003], ["O", 0.2951, 0.1424, 0.9637], ["Al", 0.7549, 0.2469, 0.9376], ["O", 0.4139, 0.647, 0.7384], ["Ti", 0.2365, 0.6667, 0.7358], ["O", 0.4902, 0.6593, 0.8008], ["O", 0.6721, 0.8298, 0.9628], ["Ti", 0.7919, 0.0095, 0.8439], ["O", 0.8255, 0.1589, 0.6486], ["O", 0.6266, 0.5361, 0.6963], ["O", 0.2028, 0.2726, 0.7525], ["O", 0.9325, 0.2468, 0.7517], ["O", 0.9878, 0.0025, 0.9641], ["Al", 0.1008, 0.6896, 0.7874], ["O", 0.1613, 0.4678, 0.7258], ["O", 0.0216, 0.4918, 0.9636], ["Ti", 0.0388, 0.1401, 0.7331], ["O", 0.8618, 0.8806, 0.8157], ["Al", 0.8385, 0.8258, 0.9419], ["Ti", 0.7041, 0.2924, 0.6958], ["O", 0.0088, 0.8255, 0.8613], ["Ti", 0.3211, 0.4311, 0.732], ["Ti", 0.3371, 0.8155, 0.6705], ["Al", 0.6127, 0.064, 0.7817], ["O", 0.006, 0.4742, 0.6471], ["O", 0.5105, 0.8528, 0.6947], ["Ti", 0.0052, 0.7235, 0.8957], ["O", 0.6714, 0.2574, 0.7902], ["O", 0.6348, 0.8531, 0.8554], ["Al", 0.3244, 0.9786, 0.7856], ["Ti", 0.4565, 0.209, 0.8984], ["O", 0.2701, 0.8055, 0.7648], ["O", 0.4789, 0.0107, 0.9627], ["O", 0.7536, 0.1511, 0.8522], ["O", 0.5068, 0.382, 0.9124], ["O", 0.3917, 0.3849, 0.8295], ["O", 0.7465, 0.419, 0.8469], ["Al", 0.1034, 0.4387, 0.8246], ["O", 0.0991, 0.2772, 0.81], ["O", 0.0208, 0.0137, 0.6481], ["O", 0.3331, 0.6742, 0.6478], ["O", 0.1257, 0.1704, 0.9105], ["Ti", 0.2475, 0.2154, 0.8194], ["O", 0.1379, 0.3175, 0.6477], ["Al", 0.1712, 0.4864, 0.9502], ["O", 0.2062, 0.8453, 0.6483], ["Ti", 0.4873, 0.3651, 0.6784], ["Ti", 0.5632, 0.2863, 0.7577], ["O", 0.5064, 0.9876, 0.6482], ["O", 0.3078, 0.0345, 0.9111], ["O", 0.7425, 0.3607, 0.738], ["Ti", 0.0344, 0.2765, 0.8921], ["O", 0.4781, 0.0863, 0.7581], ["O", 0.9842, 0.8776, 0.914], ["O", 0.9486, 0.0051, 0.7599], ["Al", 0.9864, 0.3228, 0.6684], ["O", 0.172, 0.8384, 0.9637], ["O", 0.6332, 0.2103, 0.9048], ["O", 0.108, 0.4283, 0.8629], ["O", 0.432, 0.6756, 0.9077], ["O", 0.9352, 0.3824, 0.807], ["O", 0.4853, 0.4317, 0.7541], ["O", 0.0402, 0.576, 0.7545], ["O", 0.6854, 0.3295, 0.9614], ["O", 0.8404, 0.6911, 0.9637], ["O", 0.9376, 0.0735, 0.872], ["O", 0.6692, 0.8468, 0.6475], ["Al", 0.3167, 0.9891, 0.9479], ["O", 0.8298, 0.6884, 0.649], ["Al", 0.5691, 0.4242, 0.8403], ["O", 0.189, 0.1108, 0.8532], ["O", 0.8147, 0.1613, 0.9632], ["Al", 0.2478, 0.595, 0.8877], ["Al", 0.0647, 0.0131, 0.8826], ["O", 0.9311, 0.6307, 0.8067], ["Al", 0.9552, 0.4072, 0.7351], ["O", 0.7362, 0.8282, 0.7017], ["Al", 0.5774, 0.5757, 0.7804], ["Al", 0.5391, 0.6921, 0.8756], ["Al", 0.9354, 0.2312, 0.7899], ["Al", 0.6564, 0.9903, 0.6697], ["O", 0.1533, 0.6883, 0.8946], ["O", 0.1463, 0.8684, 0.8026], ["O", 0.1318, 0.0664, 0.7081], ["Ti", 0.1439, 0.1556, 0.6743], ["O", 0.2184, 0.7427, 0.7025], ["O", 0.9092, 0.3868, 0.6968], ["O", 0.6913, 0.7378, 0.7614], ["O", 0.6022, 0.5686, 0.8665], ["O", 0.6482, 0.3329, 0.6533], ["Ti", 0.5966, 0.8094, 0.7288], ["Al", 0.7977, 0.4387, 0.8087], ["Al", 0.1449, 0.1589, 0.9485], ["O", 0.5035, 0.2367, 0.8588], ["O", 0.3337, 0.1486, 0.7935], ["Al", 0.7922, 0.9057, 0.7805], ["O", 0.3336, 0.6457, 0.9632], ["O", 0.1813, 0.4472, 0.9137], ["Ti", 0.6906, 0.6906, 0.6721], ["O", 0.4639, 0.9384, 0.8063], ["O", 0.3705, 0.6577, 0.8557], ["O", 0.332, 0.202, 0.65], ["O", 0.6477, 0.9532, 0.7554], ["O", 0.8357, 0.5659, 0.9016], ["Al", 0.6851, 0.2543, 0.8657], ["O", 0.203, 0.6177, 0.8093], ["Al", 0.6632, 0.5462, 0.9029], ["O", 0.5143, 0.2611, 0.7076], ["O", 0.0105, 0.2022, 0.694], ["O", 0.3225, 0.3558, 0.6952], ["Al", 0.9785, 0.8076, 0.8221]]}, "structure_after_r2scan": {"lattice_angstrom": [[9.228, 5.328, 0.0], [-9.228, 5.328, 0.0], [0.0, 0.0, 44.758]], "sites_fractional": [["Si", 0.002, 0.4968, 0.6123], ["Si", 0.1726, 0.8349, 0.6127], ["Si", 0.0039, 0.0017, 0.6119], ["Si", 0.1627, 0.3314, 0.6114], ["Si", 0.3323, 0.666, 0.6113], ["Si", 0.3341, 0.1732, 0.613], ["Si", 0.5033, 0.5052, 0.6115], ["Si", 0.668, 0.836, 0.6108], ["Si", 0.5007, 1.0, 0.6115], ["Si", 0.6659, 0.3344, 0.6154], ["Si", 0.8365, 0.6702, 0.6124], ["Si", 0.8334, 0.1659, 0.6114], ["C", 0.1665, 0.6665, 0.5979], ["C", 0.3361, 0.0054, 0.5991], ["C", 0.1683, 0.1682, 0.5976], ["C", 0.333, 0.4993, 0.5987], ["C", 0.4999, 0.8335, 0.5974], ["C", 0.5027, 0.3365, 0.5992], ["C", 0.6695, 0.6701, 0.5977], ["C", 0.8356, 0.0007, 0.5979], ["C", 0.6668, 0.1689, 0.5993], ["C", 0.8332, 0.5001, 0.6002], ["C", 0.0042, 0.8345, 0.5989], ["C", 0.9982, 0.3308, 0.5968], ["Si", 0.1663, 0.6665, 0.5561], ["Si", 0.3337, 0.0013, 0.5564], ["Si", 0.167, 0.1668, 0.5559], ["Si", 0.3329, 0.4996, 0.5561], ["Si", 0.4998, 0.8332, 0.5557], ["Si", 0.5007, 0.3336, 0.5565], ["Si", 0.6672, 0.6673, 0.5558], ["Si", 0.8341, 0.0003, 0.5559], ["Si", 0.6666, 0.1677, 0.5565], ["Si", 0.8327, 0.4995, 0.5569], ["Si", 0.0009, 0.8332, 0.5564], ["Si", 0.9994, 0.3324, 0.5556], ["C", 0.1667, 0.5, 0.5421], ["C", 0.3333, 0.8333, 0.5421], ["C", 0.1667, 1.0, 0.5421], ["C", 0.3333, 0.3333, 0.5421], ["C", 0.5, 0.6667, 0.5421], ["C", 0.5, 0.1667, 0.5421], ["C", 0.6667, 0.5, 0.5421], ["C", 0.8333, 0.8333, 0.5421], ["C", 0.6667, 1.0, 0.5421], ["C", 0.8333, 0.3333, 0.5421], ["C", 0.0, 0.6667, 0.5421], ["C", 0.0, 0.1667, 0.5421], ["Si", 0.1667, 0.5, 0.4998], ["Si", 0.3333, 0.8333, 0.4998], ["Si", 0.1667, 1.0, 0.4998], ["Si", 0.3333, 0.3333, 0.4998], ["Si", 0.5, 0.6667, 0.4998], ["Si", 0.5, 0.1667, 0.4998], ["Si", 0.6667, 0.5, 0.4998], ["Si", 0.8333, 0.8333, 0.4998], ["Si", 0.6667, 1.0, 0.4998], ["Si", 0.8333, 0.3333, 0.4998], ["Si", 0.0, 0.6667, 0.4998], ["Si", 0.0, 0.1667, 0.4998], ["C", 0.1667, 0.6667, 0.4857], ["C", 0.3333, 0.0, 0.4857], ["C", 0.1667, 0.1667, 0.4857], ["C", 0.3333, 0.5, 0.4857], ["C", 0.5, 0.8333, 0.4857], ["C", 0.5, 0.3333, 0.4857], ["C", 0.6667, 0.6667, 0.4857], ["C", 0.8333, 0.0, 0.4857], ["C", 0.6667, 0.1667, 0.4857], ["C", 0.8333, 0.5, 0.4857], ["C", 0.0, 0.8333, 0.4857], ["C", 0.0, 0.3333, 0.4857], ["Si", 0.1667, 0.6667, 0.4435], ["Si", 0.3333, 0.0, 0.4435], ["Si", 0.1667, 0.1667, 0.4435], ["Si", 0.3333, 0.5, 0.4435], ["Si", 0.5, 0.8333, 0.4435], ["Si", 0.5, 0.3333, 0.4435], ["Si", 0.6667, 0.6667, 0.4435], ["Si", 0.8333, 0.0, 0.4435], ["Si", 0.6667, 0.1667, 0.4435], ["Si", 0.8333, 0.5, 0.4435], ["Si", 0.0, 0.8333, 0.4435], ["Si", 0.0, 0.3333, 0.4435], ["C", 1.0, 0.5, 0.4296], ["C", 0.1667, 0.8333, 0.4296], ["C", 0.0, 0.0, 0.4296], ["C", 0.1667, 0.3333, 0.4296], ["C", 0.3333, 0.6667, 0.4296], ["C", 0.3333, 0.1667, 0.4296], ["C", 0.5, 0.5, 0.4296], ["C", 0.6667, 0.8333, 0.4296], ["C", 0.5, 1.0, 0.4296], ["C", 0.6667, 0.3333, 0.4296], ["C", 0.8333, 0.6667, 0.4296], ["C", 0.8333, 0.1667, 0.4296], ["Si", 1.0, 0.5, 0.3873], ["Si", 0.1667, 0.8333, 0.3873], ["Si", 0.0, 0.0, 0.3873], ["Si", 0.1667, 0.3333, 0.3873], ["Si", 0.3333, 0.6667, 0.3873], ["Si", 0.3333, 0.1667, 0.3873], ["Si", 0.5, 0.5, 0.3873], ["Si", 0.6667, 0.8333, 0.3873], ["Si", 0.5, 1.0, 0.3873], ["Si", 0.6667, 0.3333, 0.3873], ["Si", 0.8333, 0.6667, 0.3873], ["Si", 0.8333, 0.1667, 0.3873], ["C", 0.1667, 0.6667, 0.3732], ["C", 0.3333, 0.0, 0.3732], ["C", 0.1667, 0.1667, 0.3732], ["C", 0.3333, 0.5, 0.3732], ["C", 0.5, 0.8333, 0.3732], ["C", 0.5, 0.3333, 0.3732], ["C", 0.6667, 0.6667, 0.3732], ["C", 0.8333, 0.0, 0.3732], ["C", 0.6667, 0.1667, 0.3732], ["C", 0.8333, 0.5, 0.3732], ["C", 0.0, 0.8333, 0.3732], ["C", 0.0, 0.3333, 0.3732], ["H", 0.1667, 0.6667, 0.3493], ["H", 0.3333, 0.0, 0.3493], ["H", 0.1667, 0.1667, 0.3493], ["H", 0.3333, 0.5, 0.3493], ["H", 0.5, 0.8333, 0.3493], ["H", 0.5, 0.3333, 0.3493], ["H", 0.6667, 0.6667, 0.3493], ["H", 0.8333, 0.0, 0.3493], ["H", 0.6667, 0.1667, 0.3493], ["H", 0.8333, 0.5, 0.3493], ["H", 0.0, 0.8333, 0.3493], ["H", 0.0, 0.3333, 0.3493], ["Si", 0.0009, 0.4977, 0.9996], ["Si", 0.1637, 0.8302, 0.0002], ["Si", 0.9939, 0.9953, 0.0016], ["Si", 0.1636, 0.3295, 0.0035], ["Si", 0.3332, 0.6648, 0.0005], ["Si", 0.3294, 0.1639, 0.0013], ["Si", 0.4996, 0.5025, 0.9988], ["Si", 0.6668, 0.8321, 1.0], ["Si", 0.4974, 0.002, 0.9992], ["Si", 0.6702, 0.3322, 0.9975], ["Si", 0.833, 0.6674, 0.9995], ["Si", 0.8274, 0.1634, 0.9994], ["C", 0.1667, 0.6654, 0.0139], ["C", 0.3308, 0.9988, 0.0146], ["C", 0.1631, 0.1628, 0.0149], ["C", 0.3316, 0.4979, 0.0148], ["C", 0.4995, 0.8338, 0.0126], ["C", 0.5001, 0.333, 0.0115], ["C", 0.6658, 0.6658, 0.0143], ["C", 0.8303, 0.9986, 0.0141], ["C", 0.6638, 0.1654, 0.014], ["C", 0.834, 0.4999, 0.0126], ["C", 0.9991, 0.8323, 0.0145], ["C", 0.9961, 0.3295, 0.0145], ["Si", 0.1666, 0.6664, 0.0561], ["Si", 0.3331, 0.9999, 0.0564], ["Si", 0.1658, 0.1655, 0.057], ["Si", 0.3333, 0.5001, 0.0566], ["Si", 0.5, 0.8335, 0.0557], ["Si", 0.5007, 0.3335, 0.0553], ["Si", 0.6665, 0.6664, 0.0561], ["Si", 0.8323, 0.9995, 0.0563], ["Si", 0.666, 0.1665, 0.0559], ["Si", 0.8334, 0.4998, 0.0554], ["Si", 0.9998, 0.833, 0.0564], ["Si", 0.9986, 0.3326, 0.0564], ["C", 0.1667, 0.5, 0.0702], ["C", 0.3333, 0.8333, 0.0702], ["C", 0.1667, 1.0, 0.0702], ["C", 0.3333, 0.3333, 0.0702], ["C", 0.5, 0.6667, 0.0702], ["C", 0.5, 0.1667, 0.0702], ["C", 0.6667, 0.5, 0.0702], ["C", 0.8333, 0.8333, 0.0702], ["C", 0.6667, 1.0, 0.0702], ["C", 0.8333, 0.3333, 0.0702], ["C", 0.0, 0.6667, 0.0702], ["C", 0.0, 0.1667, 0.0702], ["Si", 0.1667, 0.5, 0.1125], ["Si", 0.3333, 0.8333, 0.1125], ["Si", 0.1667, 1.0, 0.1125], ["Si", 0.3333, 0.3333, 0.1125], ["Si", 0.5, 0.6667, 0.1125], ["Si", 0.5, 0.1667, 0.1125], ["Si", 0.6667, 0.5, 0.1125], ["Si", 0.8333, 0.8333, 0.1125], ["Si", 0.6667, 1.0, 0.1125], ["Si", 0.8333, 0.3333, 0.1125], ["Si", 0.0, 0.6667, 0.1125], ["Si", 0.0, 0.1667, 0.1125], ["C", 0.1667, 0.6667, 0.1266], ["C", 0.3333, 0.0, 0.1266], ["C", 0.1667, 0.1667, 0.1266], ["C", 0.3333, 0.5, 0.1266], ["C", 0.5, 0.8333, 0.1266], ["C", 0.5, 0.3333, 0.1266], ["C", 0.6667, 0.6667, 0.1266], ["C", 0.8333, 0.0, 0.1266], ["C", 0.6667, 0.1667, 0.1266], ["C", 0.8333, 0.5, 0.1266], ["C", 0.0, 0.8333, 0.1266], ["C", 0.0, 0.3333, 0.1266], ["Si", 0.1667, 0.6667, 0.1688], ["Si", 0.3333, 0.0, 0.1688], ["Si", 0.1667, 0.1667, 0.1688], ["Si", 0.3333, 0.5, 0.1688], ["Si", 0.5, 0.8333, 0.1688], ["Si", 0.5, 0.3333, 0.1688], ["Si", 0.6667, 0.6667, 0.1688], ["Si", 0.8333, 0.0, 0.1688], ["Si", 0.6667, 0.1667, 0.1688], ["Si", 0.8333, 0.5, 0.1688], ["Si", 0.0, 0.8333, 0.1688], ["Si", 0.0, 0.3333, 0.1688], ["C", 1.0, 0.5, 0.1827], ["C", 0.1667, 0.8333, 0.1827], ["C", 0.0, 0.0, 0.1827], ["C", 0.1667, 0.3333, 0.1827], ["C", 0.3333, 0.6667, 0.1827], ["C", 0.3333, 0.1667, 0.1827], ["C", 0.5, 0.5, 0.1827], ["C", 0.6667, 0.8333, 0.1827], ["C", 0.5, 1.0, 0.1827], ["C", 0.6667, 0.3333, 0.1827], ["C", 0.8333, 0.6667, 0.1827], ["C", 0.8333, 0.1667, 0.1827], ["Si", 1.0, 0.5, 0.225], ["Si", 0.1667, 0.8333, 0.225], ["Si", 0.0, 0.0, 0.225], ["Si", 0.1667, 0.3333, 0.225], ["Si", 0.3333, 0.6667, 0.225], ["Si", 0.3333, 0.1667, 0.225], ["Si", 0.5, 0.5, 0.225], ["Si", 0.6667, 0.8333, 0.225], ["Si", 0.5, 1.0, 0.225], ["Si", 0.6667, 0.3333, 0.225], ["Si", 0.8333, 0.6667, 0.225], ["Si", 0.8333, 0.1667, 0.225], ["C", 0.1667, 0.6667, 0.2391], ["C", 0.3333, 0.0, 0.2391], ["C", 0.1667, 0.1667, 0.2391], ["C", 0.3333, 0.5, 0.2391], ["C", 0.5, 0.8333, 0.2391], ["C", 0.5, 0.3333, 0.2391], ["C", 0.6667, 0.6667, 0.2391], ["C", 0.8333, 0.0, 0.2391], ["C", 0.6667, 0.1667, 0.2391], ["C", 0.8333, 0.5, 0.2391], ["C", 0.0, 0.8333, 0.2391], ["C", 0.0, 0.3333, 0.2391], ["H", 0.1667, 0.6667, 0.263], ["H", 0.3333, 0.0, 0.263], ["H", 0.1667, 0.1667, 0.263], ["H", 0.3333, 0.5, 0.263], ["H", 0.5, 0.8333, 0.263], ["H", 0.5, 0.3333, 0.263], ["H", 0.6667, 0.6667, 0.263], ["H", 0.8333, 0.0, 0.263], ["H", 0.6667, 0.1667, 0.263], ["H", 0.8333, 0.5, 0.263], ["H", 0.0, 0.8333, 0.263], ["H", 0.0, 0.3333, 0.263], ["Al", 0.5212, 0.6726, 0.9419], ["Ti", 0.3948, 0.7328, 0.8154], ["O", 0.6821, 0.7052, 0.9176], ["O", 0.6479, 0.4812, 0.8031], ["O", 0.5216, 0.5219, 0.6481], ["O", 0.8975, 0.2754, 0.9107], ["O", 0.4975, 0.5229, 0.9632], ["O", 0.6853, 0.118, 0.6972], ["O", 0.1639, 0.3208, 0.9657], ["O", 0.7805, 0.0546, 0.8002], ["O", 0.2955, 0.1403, 0.9638], ["Al", 0.7579, 0.2457, 0.938], ["O", 0.4194, 0.6388, 0.7374], ["Ti", 0.2438, 0.6608, 0.736], ["O", 0.4853, 0.6511, 0.7999], ["O", 0.6722, 0.8272, 0.9627], ["Ti", 0.7988, 0.0076, 0.8439], ["O", 0.8263, 0.158, 0.6487], ["O", 0.6294, 0.5298, 0.6961], ["O", 0.2052, 0.2658, 0.7526], ["O", 0.9347, 0.2432, 0.7513], ["O", 0.9892, 0.0013, 0.9638], ["Al", 0.1013, 0.6797, 0.7875], ["O", 0.1652, 0.4628, 0.7263], ["O", 0.0236, 0.4904, 0.9637], ["Ti", 0.0411, 0.1359, 0.7325], ["O", 0.8659, 0.877, 0.815], ["Al", 0.841, 0.8232, 0.942], ["Ti", 0.7081, 0.2883, 0.6953], ["O", 0.0131, 0.8222, 0.8606], ["Ti", 0.3252, 0.4237, 0.7321], ["Ti", 0.3371, 0.8134, 0.6704], ["Al", 0.6151, 0.0586, 0.7819], ["O", 0.007, 0.4724, 0.6473], ["O", 0.5153, 0.8487, 0.6949], ["Ti", 0.0081, 0.7203, 0.8951], ["O", 0.6706, 0.2526, 0.7892], ["O", 0.6545, 0.852, 0.8583], ["Al", 0.3292, 0.9718, 0.7862], ["Ti", 0.4602, 0.2053, 0.8991], ["O", 0.2842, 0.7893, 0.768], ["O", 0.4792, 0.0095, 0.9629], ["O", 0.7544, 0.1448, 0.8526], ["O", 0.5115, 0.3785, 0.913], ["O", 0.3919, 0.3776, 0.8298], ["O", 0.7474, 0.4112, 0.8468], ["Al", 0.0995, 0.4258, 0.8247], ["O", 0.0967, 0.266, 0.8102], ["O", 0.0197, 0.0103, 0.6482], ["O", 0.3342, 0.6725, 0.6481], ["O", 0.1297, 0.1685, 0.9105], ["Ti", 0.2493, 0.2081, 0.8192], ["O", 0.1397, 0.3153, 0.6478], ["Al", 0.1728, 0.4854, 0.9501], ["O", 0.2057, 0.8413, 0.6486], ["Ti", 0.4898, 0.3602, 0.6779], ["Ti", 0.5631, 0.2768, 0.756], ["O", 0.5065, 0.9849, 0.6486], ["O", 0.3091, 0.0311, 0.9113], ["O", 0.7458, 0.3572, 0.7374], ["Ti", 0.0388, 0.2746, 0.8924], ["O", 0.4782, 0.076, 0.7577], ["O", 0.9843, 0.8742, 0.9133], ["O", 0.9485, 0.0035, 0.7598], ["Al", 0.9879, 0.3198, 0.6678], ["O", 0.1721, 0.8367, 0.9639], ["O", 0.6369, 0.2063, 0.9052], ["O", 0.1157, 0.4256, 0.8628], ["O", 0.4334, 0.6666, 0.907], ["O", 0.9323, 0.371, 0.807], ["O", 0.4886, 0.4238, 0.7543], ["O", 0.045, 0.5734, 0.754], ["O", 0.6885, 0.3289, 0.9615], ["O", 0.8419, 0.6892, 0.9639], ["O", 0.9479, 0.077, 0.8713], ["O", 0.6705, 0.8438, 0.6479], ["Al", 0.3167, 0.9871, 0.9483], ["O", 0.8321, 0.6839, 0.6491], ["Al", 0.5707, 0.4183, 0.8406], ["O", 0.1931, 0.1041, 0.8528], ["O", 0.815, 0.1584, 0.9634], ["Al", 0.2515, 0.5917, 0.8867], ["Al", 0.0687, 0.0105, 0.8825], ["O", 0.9324, 0.6234, 0.8066], ["Al", 0.9592, 0.4039, 0.7349], ["O", 0.7417, 0.8208, 0.7021], ["Al", 0.5787, 0.5693, 0.7805], ["Al", 0.5402, 0.6872, 0.8747], ["Al", 0.9359, 0.2222, 0.7893], ["Al", 0.6569, 0.9871, 0.6695], ["O", 0.1559, 0.6847, 0.8939], ["O", 0.147, 0.8604, 0.801], ["O", 0.133, 0.0623, 0.7078], ["Ti", 0.1449, 0.1523, 0.6737], ["O", 0.227, 0.745, 0.7039], ["O", 0.9123, 0.3831, 0.6968], ["O", 0.6938, 0.7306, 0.7616], ["O", 0.6015, 0.5614, 0.8668], ["O", 0.6481, 0.3288, 0.6533], ["Ti", 0.6013, 0.8043, 0.7284], ["Al", 0.7974, 0.432, 0.8086], ["Al", 0.1468, 0.1583, 0.9487], ["O", 0.5052, 0.2319, 0.8595], ["O", 0.3377, 0.1409, 0.7941], ["Al", 0.7924, 0.8996, 0.7801], ["O", 0.3347, 0.645, 0.9631], ["O", 0.1835, 0.4456, 0.9137], ["Ti", 0.6934, 0.6857, 0.6717], ["O", 0.4688, 0.9382, 0.8075], ["O", 0.3777, 0.665, 0.8544], ["O", 0.332, 0.1983, 0.6499], ["O", 0.6484, 0.945, 0.7559], ["O", 0.8389, 0.5629, 0.9014], ["Al", 0.6861, 0.2481, 0.866], ["O", 0.1943, 0.6037, 0.8102], ["Al", 0.6663, 0.5436, 0.9031], ["O", 0.5179, 0.2558, 0.7077], ["O", 0.0138, 0.2006, 0.6939], ["O", 0.3252, 0.349, 0.6954], ["Al", 0.9803, 0.8018, 0.8213]]}, "definitions": "The barrier for holes is the channel's valence edge less the insulator's, and that for electrons is the insulator's conduction edge less the channel's. By our own rule, the glass's valence edge passes over one filled level for every 20 anions, which in oxides usually puts it 0.2 to 0.7 eV under the highest, and with nitrogen can put it further. Its conduction edge passes over up to as many empty levels that are spread over fewer than ten atoms.", "run_times": ["r²SCAN and HSE06 on the channel's crystal (8 atoms): 8 s on 16 vCPUs (Intel Xeon).", "melt, quench and vibrations of the glass with PET-MAD, 6 runs (116 atoms): 2,642 to 3,675 s each on 4 vCPUs (AMD EPYC).", "r²SCAN relaxation of the glass in the DFT code, 6 runs (116 atoms): 158 to 396 s each on 16 vCPUs (AMD EPYC, Intel Xeon).", "levels of the glass in the DFT code, once with HSE06 and twice with dielectric-dependent PBE0, 6 runs (116 atoms): 231 to 496 s each on 16 vCPUs (AMD EPYC, Intel Xeon).", "melt and quench of the insulator on the channel with PET-MAD, 10 runs (288 atoms): 1,000 to 1,535 s each on 16 vCPUs (AMD EPYC, Intel Xeon).", "r²SCAN relaxation of the stack in the DFT code, 10 runs (384 atoms): 175 to 485 s each on 16 vCPUs (AMD EPYC, Intel Xeon)."]}